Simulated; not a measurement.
{"formula": "ScCo2Sn2", "space_group": "Pmmn", "property": "relaxed structure and formation energy", "method": {"name": "r²SCAN", "program": "dft", "known_error": "On magnetic metals in our tests, it missed measured formation enthalpies by 0.08 eV per atom and volumes by 2% on average. Its competing phases and elements may have used any of our builds. Put on one zero, their energies agreed within 0.13 meV per atom in nine of ten, but about one magnetic run in fifty ended in another state."}, "notes": ["A learned potential took the relaxation's first steps, and DFT finished it. No distortion of lower symmetry was looked for, except any that an order of spins or orbitals brings, so the crystal may be unstable against one.", "The values with spin–orbit coupling rest on a further run, with no atom moved and the spins started along c. All the others leave it out.", "The hull is built from a list of measured and predicted phases of these elements, in the same method. Most of those were relaxed by a learned potential and then loosely by DFT, which in a few left the potential's cell as it was.", "In our tests the cohesive energies of 22 transition metals missed by 0.4 eV per atom on average, and a compound carries its elements' errors in proportion.", "The states at the Fermi level are averaged over about 0.1 eV.", "A label such as Co1 counts that element's sites, in the structure's order.", "The formation energy is relative to hcp Sc (ferromagnetic in r²SCAN, unlike the real metal; the moments lower that metal by about 40 meV per Sc atom), ferromagnetic fcc Co (lower in r²SCAN than its usual form) and grey Sn.", "Our list of phases has no other structure of this formula, so none was compared.", "r²SCAN puts the magnetic metals Cr, Fe and Co too low in energy beside many of their compounds, so one that has been made can seem unstable, most of all where that element is among its competing phases. In our tests, the formation energies of CoSb, Co₂P, Zr₂Co, HfCo₂, FeGe, FeSi and Cr₃Si lay about 0.1 to 0.2 eV per atom above measured ones, but those of Pt's alloys with Cr or Fe (CrPt₃, FePt, FePt₃ and Fe₃Pt) lay about as far below. r²SCAN puts grey tin, the reference for Sn, about 0.1 eV per atom too far below white tin, the metal (against the real difference in Mehl et al., arXiv:2010.07168). So a metal's formation energy can be about 0.1 eV too high for each Sn atom, as our fit to measured intermetallics also finds, with a wide scatter. That changes its energy above the hull only where elemental Sn is a competing phase.", "r²SCAN can give a metal moments that are too large, or that the real one lacks, and can choose the wrong order."], "caution": "Some of these results are doubtful; see the notes after them.", "structure": {"origin_choice": 2, "cell": {"a": 4.28, "b": 4.398, "c": 9.355}, "sites": [["Sc", "2a", 0.25, 0.25, 0.1724], ["Co", "2b", 0.25, 0.75, 0.0039], ["Co", "2b", 0.25, 0.75, 0.3359], ["Sn", "2a", 0.25, 0.25, 0.4941], ["Sn", "2a", 0.25, 0.25, 0.8333]], "relaxed_in": "r²SCAN", "before_relaxation": {"source": "a calculated one from the Alexandria database", "space_group": "Pmmn", "origin_choice": 2, "cell": {"a": 4.274, "b": 4.401, "c": 9.4}, "sites": [["Sc", "2a", 0.25, 0.25, 0.1712], ["Co", "2b", 0.25, 0.75, 0.0035], ["Co", "2b", 0.25, 0.75, 0.3327], ["Sn", "2a", 0.25, 0.25, 0.4937], ["Sn", "2a", 0.25, 0.25, 0.8335]]}}, "values": {"formation_energy_eV_per_atom": -0.226, "energy_above_hull_meV_per_atom": 65, "cohesive_energy_eV_per_atom": 4.23, "band_gap_eV": 0.0, "states_at_fermi_level_per_eV_per_atom": 0.54, "unenhanced_sommerfeld_coefficient_mJ_per_K2_per_mol_of_atoms": 1.27, "density_g_per_cm3": 7.55, "volume_Å3_per_atom": 17.61, "magnetic_order": "antiferromagnetic", "kind_of_order_is_decided_in_this_method": true, "net_moment_μB_per_formula_unit": 0.0, "formation_energy_with_spin_orbit_eV_per_atom": -0.225, "band_gap_with_spin_orbit_eV": 0.0, "states_at_fermi_level_with_spin_orbit_per_eV_per_atom": 0.54, "dimensions_of_bonding": 3, "is_polar": false, "nearest_neighbours_Å": {"Co–Sn": 2.63, "Sc–Co": 2.68}, "neighbours": {"Sc": "6 Co (2 at 2.68, 2 at 2.70 and 2 at 2.71 Å) and 6 Sn (1 at 3.01, 4 at 3.07 and 1 at 3.17 Å)", "Co1": "4 Sn (2 at 2.63 and 2 at 2.72 Å), 4 Sc (2 at 2.70 and 2 at 2.71 Å) and 5 Co (4 at 3.07 and 1 at 3.11 Å)", "Co2": "6 Sn (2 at 2.65, 2 at 2.66 and 2 at 2.67 Å), 2 Sc at 2.68 Å and 1 Co at 3.11 Å", "Sn1": "4 Co (2 at 2.65 and 2 at 2.67 Å), 1 Sc at 3.01 Å and 5 Sn (4 at 3.07 and 1 at 3.17 Å)", "Sn2": "6 Co (2 at 2.63, 2 at 2.66 and 2 at 2.72 Å), 5 Sc (4 at 3.07 and 1 at 3.17 Å) and 1 Sn at 3.17 Å"}, "lowest_mixture_of_other_formulas": [{"formula": "ScCo2Sn", "space_group": "Fm-3m", "share_of_atoms": 0.8, "formation_energy_eV_per_atom": -0.364, "structure_is_from": "the Materials Project"}, {"formula": "Sn", "share_of_atoms": 0.2}], "energy_above_that_mixture_meV_per_atom": 65}, "notes_on_the_results": {"notes": ["The relaxed crystal is itself among the listed phases, one from Alexandria.", "In its magnetic order, a distortion strains the crystal by up to 0.4%, which is averaged out in the structure that is given."]}, "run_times": {"relaxation_and_ground_state": ["The learned potential PET-OMat, first guess at the structure, which DFT may not use (10 atoms): 9 s on 4 vCPUs (AMD EPYC).", "r²SCAN single point, 17 runs: from 15 s (10 atoms, 60 k-points, spin-polarised) to 3.5 min (20 atoms, 256 k-points, spin-polarised) on 4 vCPUs, summing to 14 min.", "r²SCAN single point, 3 runs (20 atoms, spin-polarised, light settings): from 17 s to 32 s (both of those: 96 k-points) on 16 vCPUs (AMD EPYC), summing to 68 s.", "r²SCAN relaxation, 2 runs (10 atoms, 216 k-points, spin-polarised): 39 s (5 steps) and 65 s (6 steps) on 4 vCPUs (Intel Xeon 6975P-C).", "r²SCAN relaxation (20 atoms, 147 k-points, spin-polarised, 5 steps): 60 s on 16 vCPUs (AMD EPYC).", "r²SCAN single point with band energies (20 atoms, 256 k-points, bands at 221 k-points, spin-polarised): 1.9 min on 16 vCPUs (AMD EPYC).", "r²SCAN single point with density of states (20 atoms, 60 k-points, 480-point k-mesh for the density of states, spin-polarised): 2.8 min on 4 vCPUs (AMD EPYC).", "r²SCAN+SOC single point with density of states (20 atoms, 60 k-points, 480-point k-mesh for the density of states): 20 min on 16 vCPUs (AMD EPYC).", "Together these used 7.7 vCPU-hours."]}}